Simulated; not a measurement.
{"step": "Rh(MeCp)(chd)* → Rh(cyclo[C(CH2)CHCHCHCH])(chd)* + H*", "covered_by": "O*, 14 in the cell, or 7.9 a nm²", "abbreviations": {"MeCp": "methylcyclopentadienyl, C6H7", "chd": "1,3-cyclohexadiene, C6H8"}, "face": "Rh(211)", "about": "Part of a network of reactions for the thermal atomic layer deposition of Rh on itself. The slab was cut from the crystal at rev-vdW-DF2's lattice (a = 3.811 Å), and is 8.4 Å thick, with its lowest 50% of atoms held. It has (111) terraces three atoms wide, between (100) steps. In rev-vdW-DF2's tests of this slab with Cl, CO and an adatom, a finer k-mesh than the energies' moved an energy of adsorption by up to 0.02 eV (1.3%), a wider cell (where the site was the same) by 0.006 eV (0.4%), and more held layers by 0.03 eV (1.7%), where the percentages are of those energies' mean size. The clean slab has no moment in rev-vdW-DF2, but r²SCAN+rVV10 has a magnetic state that is 2 meV an atom lower, which isn't used.", "method": "Plane-wave PAW DFT in our DFT code. rev-vdW-DF2 made the structures and vibrations, from starts that learned potentials proposed, and r²SCAN+rVV10, optB88-vdW and RPBE are single points on those structures. optB88-vdW is close kin to rev-vdW-DF2, so their agreement shows little. RPBE has no dispersion, so it binds large fragments too weakly, to the slab and to each other. A star marks what is adsorbed. Energies are electronic, with no zero-point energy unless they say so. PET-MAD ran with D3 dispersion. The slab is Rh120, with its lowest 60 atoms held, in a cell of 1.78 nm² by 27.5 Å, with a dipole correction. Its k-mesh is 2×2 shifted for structures and 2×2 shifted for energies, which are extrapolated from a Gaussian smearing of 0.2 eV. Each energy had a search for lower electronic states. rev-vdW-DF2's also tested for a magnet, and the other methods have spin only where it found one. In a bond or a structure the slab's atoms are marked (s) and the layer's (l), and z is from the slab's highest atom under the layer alone. Atoms count as bonded within 1.22 times the sum of their covalent radii plus 0.1 Å, and hollows of different stacking aren't told apart. Wavenumbers are with the slab held still, so by the reduced mass the stretch of a bond to one of its atoms is too low, by up to about half where that atom is much the lighter. The layer is held still too, so the stretch of a heavy atom's bond to one of its light atoms can be several times too low. The layer's copies are spectators, and whatever the equation names is added to them. Every structure has that same count, which stay whole on the slab but are arranged anew, and its energy is taken against the layer alone, as its own search arranged it, which needn't be the lowest way. What is added can squeeze the spectators into the rest of a small cell, which can cost more than on a wide face at this coverage. Only a metal atom that is added, bare or in a complex, may bond to spectators, and not if one of its ligands is their like. Any other bond to one counts as another species, and so as another step. Whether such a layer would form, or last at a process's temperature, isn't tested here. Each reactant and product is at its lowest found, in a cell of its own with the whole layer. But Rh(MeCp)(chd)* was sought by landing the free molecule, so a lower form may lie behind a barrier. A path may pass through such a form, and the values still count from the given one.", "the_layer_alone_in_rev-vdW-DF2": {"copies_by_their_bonds": {"O to 3 Rh": 13, "O to 2 Rh": 1}}, "search": "The learned potential PET-MAD began 18 scans and 40 guesses with the bonds half made, tried tops in 96 further arrangements of the spectators, and refined the lowest. DFT tried 3 of its lowest paths, and a lower one may exist. Moves between sites, of the spectators too, are taken to be faster than the step.", "known_errors": ["Against 15 barriers of small molecules on Ru, Rh, Ir and NiAl, derived from measurements (three are those of functionals that match molecular beams, one of them RPBE), the mean absolute error was 0.41 eV (46% of the mean size) in rev-vdW-DF2, 0.50 (55%) in r²SCAN+rVV10, 0.35 (39%) in optB88-vdW and 0.16 (18%) in RPBE. On average rev-vdW-DF2 put the 7 from the gas 0.56 eV (77%) too low, the 5 splittings on the surface 0.29 eV (31%) too low and the 3 recombinations 0.28 eV (22%) too high. In rev-vdW-DF2, 29 differences between them of over 0.2 eV (0.87 on average) were 58% off, and 86% had the right sign. So rev-vdW-DF2 missed our pass mark (0.2 eV and 25%, with differences under 50% off and 85% right in sign). RPBE met it. Trends between faces are barely tested. No measured case had a halogen, a precursor or a large ligand, or was on Mo or a silicide.", "In all 26 whole reactions that were checked against tabulated enthalpies (of metal halides, carbonyls and RuO₄), all four methods put the way from the gaseous precursor to the film too far uphill, by a mean 1.6 to 1.9 eV a molecule (47% to 57% of the mean size). Their spread doesn't show this error, and how it's shared among the steps is unknown.", "That check is of clean faces. Among spectators only two values were checked, water's binding among O on Ru and CO's barrier to burning among O on Rh (with 0.44 of a layer, against the measured 0.5), and the mean absolute error was 0.18 eV (20% of the mean size) in rev-vdW-DF2, 0.33 (37%) in r²SCAN+rVV10, 0.18 (21%) in optB88-vdW and 0.27 (30%) in RPBE. These are too few for a pass.", "A lower arrangement may exist. A fragment that is no step's reactant has seldom had such a start.", "Of 161 random states and tops on covered faces, a search twice as long from another seed found one lower by over 0.1 eV for 29 (18%), by 1.12 eV at most, and only a higher one for 25. It found one for 1 of the 2 that had none.", "In 14 random cases with no spin in the narrower cells, VASP's r²SCAN+rVV10 gave the saddles' heights over their two ends within 0.008 eV of this program's on average (1.0% of their mean size), and 0.04 eV at worst."], "outcome": "The top is a saddle that was converged on DFT's forces, with a negative curvature along its mode. DFT relaxations from its two sides gave the structures before and after it. Those could stop at 0.05 eV/Å, so either may be a shelf and no true minimum.", "top_above_the_reactants_eV": {"clean": {"rev-vdW-DF2": 0.62, "r²SCAN+rVV10": 0.69, "optB88-vdW": 0.71, "RPBE": 0.48}}, "top_above_the_free_molecule_eV": {"clean": {"rev-vdW-DF2": -2.69, "r²SCAN+rVV10": -3.27, "optB88-vdW": -2.52, "RPBE": 0.51}}, "entrance": "PET-MAD pressed the molecule through the layer onto the slab and lifted it off in several ways, and DFT relaxed only the highest point of the lowest one or two, with the height of its centre held and springs that keep its bonds from stretching far, which can raise it. A point whose layer then moved by over 0.8 Å is passed over, so the easiest way in may be lower. It lay 3.1 Å from the slab, and at -0.57 eV against the free molecule in rev-vdW-DF2. So no clear barrier over the gas was seen, but the potential may hide one further in.", "rates": {"about": "By transition-state theory, at kT/h over the highest in free energy of the top and the two sides, with no tunnelling, diffusion or count of equivalent paths. Where two fragments meet, a constant is per site, and is to be multiplied by both coverages. The adsorbate's atoms vibrate harmonically on a rigid slab, with imaginary modes and those under 50 cm⁻¹ raised to that, which understates the entropy of what is loosely bound. They leave out the layer's own vibrations and the entropy of its arrangements. The products apart have no energy here, so no rise to them is counted.", "°C": [200, 300, 400], "from_the_gas": {"about": "Of an ideal gas that is trapped at every collision, and then either leaves or takes this step, on 15 sites a nm². It assumes a free way to where the path begins, which may be a ready hole in the layer, so the real chance may be orders of magnitude lower.", "collisions_per_site_and_s_at_10_Pa": [5000.0, 4500.0, 4200.0], "log10_chance_per_collision_if_the_way_in_is_free": {"rev-vdW-DF2": [0.0, -0.4, -1.1], "r²SCAN+rVV10": [0.0, 0.0, 0.0], "optB88-vdW": [0.0, -0.1, -0.6], "RPBE": [-34.8, -29.8, -26.3], "range": [34.8, 29.8, 26.3], "range_without_RPBE": [0.0, 0.4, 1.1]}}}, "in_rev-vdW-DF2": {"apart": {"Rh(MeCp)(chd)*": "Rh to 5 Rh; C to 1 Rh (×6)"}, "along_the_path": {"before": {"eV_against_the_top_on_the_structures_mesh": -0.5, "parting_C2–H5_Å": 1.1, "bonded": "Rh to 5 Rh; C to 1 Rh (×4)"}, "top": {"eV_against_the_top_on_the_structures_mesh": 0.0, "parting_C2–H5_Å": 1.77, "bonded": "Rh to 5 Rh; C to 1 Rh (×5); H to 2 Rh"}, "after": {"eV_against_the_top_on_the_structures_mesh": -0.41, "parting_C2–H5_Å": 2.62, "bonded": "Rh to 5 Rh; C to 1 Rh (×5); H to 3 Rh"}}, "at_the_top": {"bonds_to_the_slab_Å": {"Rh1–Rh(s)": [2.61, 2.61, 2.63, 2.85, 2.94], "C2–Rh(s)": [2.18], "H5–Rh(s)": [1.68, 1.71], "C6–Rh(s)": [2.19], "C7–Rh(s)": [2.18], "C11–Rh(s)": [2.19], "C13–Rh(s)": [2.26]}, "own_bonds_Å": {"C2–C6": 1.42, "C6–C7": 1.48, "Rh1–C9": 2.09, "C7–C9": 1.48, "C9–C11": 1.49, "C6–C13": 1.48, "C11–C13": 1.42, "Rh1–C17": 2.22, "C15–C17": 1.45, "Rh1–C19": 2.23, "C17–C19": 1.41, "C19–C21": 1.51, "C21–C24": 1.54, "C15–C27": 1.36, "C24–C27": 1.5}, "bader_charge_e": 0.32, "bader_charges_e": {"Rh1": 0.26, "C2": -0.07, "C6": -0.05, "C7": -0.08, "C9": -0.07, "C11": -0.07, "C13": -0.08, "C15": -0.05, "C17": -0.08, "C19": -0.08, "C21": 0.04, "C24": 0.04, "C27": -0.03}, "work_function_eV": {"the_layer_alone": 5.82, "with_it": 4.79}, "wavenumbers_cm-1": "389i 45 60 74 103 108 142 150 157 170 190 229 261 269 318 330 346 365 394 423 492 524 541 592 603 662 670 735 750 779 800 803 823 828 865 882 905 913 926 931 951 955 962 979 985 998 1028 1053 1064 1124 1135 1147 1204 1214 1220 1250 1259 1292 1306 1323 1343 1344 1374 1385 1411 1429 1450 1460 1474 1570 2887 2899 2953 2976 3013 3017 3025 3027 3064 3080 3080 3088 3094 3104", "to_the_nearest_spectators_Å": ["H16–O(l) 2.18", "H14–O(l) 2.20", "H5–O(l) 2.53"]}}, "notes": ["Rh(MeCp)(chd)* is bound differently on the clean face (Rh to 5 Rh; C to 1 Rh (×5)), so the two faces' values are of unlike states.", "The two faces' tops are bound in unlike ways, so their difference includes a change of path.", "In RPBE the reactant lies above the free molecule at this structure, so barriers and rates from that state mean little there."], "doubts": ["Some of these results are doubtful; see the notes after them."], "notes_on_the_results": {"doubts": ["Rh(MeCp)(chd)* on the clean face has a ring that lies on the slab, and holds its Rh by only one carbon, so it's well on the way to splitting."]}, "run_times": ["a search for a fragment's layers with the learned potential PET-MAD (160 atoms): 5,590 s on 16 vCPUs (Intel Xeon).", "anneals by molecular dynamics, and relaxations with a learned potential, and not DFT (134 atoms): 45 s on one shared H100.", "relaxations with a learned potential, and not DFT (134 atoms): 1 s on one shared H100.", "rev-vdW-DF2 relaxation of a slab in our DFT code, 5 runs (134 atoms): 206 to 1,100 s each on 16 vCPUs (AMD EPYC, Intel Xeon).", "rev-vdW-DF2 single point on a slab in our DFT code, with a search for lower electronic states, 4 runs (134 to 162 atoms): 84 to 1,114 s each on 16 vCPUs (AMD EPYC, Intel Xeon).", "a search for a fragment's poses with the learned potential PET-MAD (148 atoms): 2,821 s on 16 vCPUs (AMD EPYC).", "a search for a step's saddles with the learned potential PET-MAD, 2 runs (148 to 162 atoms): 1,296 to 4,919 s each on 16 vCPUs (Intel Xeon).", "a search for a fragment's poses among spectators with the learned potential PET-MAD (162 atoms): 3,549 s on 16 vCPUs (Intel Xeon).", "rev-vdW-DF2 search for a saddle and its ends in our DFT code, with the learned potential PET-MAD choosing the steps (162 atoms): 6,675 s on 16 vCPUs (Intel Xeon).", "r²SCAN+rVV10 single point on a slab in our DFT code, with a search for lower electronic states, 2 runs (134 to 162 atoms): 730 to 945 s each on 16 vCPUs (Intel Xeon).", "optB88-vdW single point on a slab in our DFT code, with a search for lower electronic states, 2 runs (134 to 162 atoms): 98 to 126 s each on 16 vCPUs (AMD EPYC).", "RPBE single point on a slab in our DFT code, with a search for lower electronic states, 2 runs (134 to 162 atoms): 69 to 330 s each on 16 vCPUs (AMD EPYC, Intel Xeon).", "rev-vdW-DF2 force constants of an adsorbate by finite differences in our DFT code, 5 runs (162 atoms): 1,872 to 3,894 s each on 16 vCPUs (AMD EPYC, Intel Xeon)."]}